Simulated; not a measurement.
{"formula": "Y2TiO5", "space_group": "Pnma", "property": "spin–orbit splittings at the band edges", "method": {"name": "r²SCAN with spin–orbit coupling", "program": "dft", "known_error": "In our tests on 11 semiconductors with no atom heavier than tellurium, r²SCAN's split-off energies were typically 5% under the measured ones (in Carrier and Wei, arXiv:cond-mat/0403409), while its gaps are usually too narrow, and its spin splittings have had only one test against measurement (Sakano et al., arXiv:1205.3005)."}, "notes": ["The bands, and so the gap, were made self-consistent with spin–orbit coupling, with no atom moved.", "The crystal has an inversion, which with time reversal keeps every level twofold, so no band's spins are split.", "Coordinates of k are in the reciprocal axes of the conventional cell.", "The remaining notes are on the crystal's structure and ground state.", "In a wide-gap oxide of Ti, V, Nb, Ta, Mo or W, the gap in r²SCAN is typically 0 to 15% below the measured edge of absorption, by our tests."], "structure": {"cell": {"a": 10.342, "b": 3.687, "c": 11.242}, "sites": [["Y", "4c", 0.1157, 0.25, 0.2231], ["Y", "4c", 0.1362, 0.25, 0.5564], ["Ti", "4c", 0.1737, 0.25, 0.8809], ["O", "4c", 0.0065, 0.25, 0.8459], ["O", "4c", 0.2249, 0.25, 0.043], ["O", "4c", 0.2561, 0.25, 0.7299], ["O", "4c", 0.2652, 0.25, 0.3837], ["O", "4c", 0.4944, 0.25, 0.1052]], "relaxed_in": "r²SCAN", "starting_structure": "a calculated one from the Materials Project"}, "values": {"r²SCAN_gap_without_the_coupling_eV": 3.86, "r²SCAN_gap_with_the_coupling_eV": 3.86, "valence_top_at": "near k = (0.06, 0.38, 0)", "conduction_bottom_at": "Γ", "valence_spin_splitting_meV": 0, "valence_spin_splitting_coefficient_α_eV_Å": 0, "conduction_spin_splitting_meV": 0, "conduction_spin_splitting_coefficient_α_eV_Å": 0}, "ground_state": {"method": "r²SCAN", "program": "dft", "energy_above_hull_meV_per_atom": 0, "magnetic_order": "none"}, "notes_on_the_results": {"notes": ["Without the coupling, neither edge is a threefold level that lies clear of the other bands, so no split-off energy is given."]}, "run_times": {"this_property": ["r²SCAN+SOC single point with band energies (32 atoms, 24 k-points, with a search for the band edges): 39 min on 16 vCPUs (Intel Xeon)."]}}